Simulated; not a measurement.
{"formula": "MgMnCu4Ga2", "space_group": "P4/mmm", "property": "magnetocrystalline anisotropy and orbital moments", "method": {"name": "r²SCAN with spin–orbit coupling, in the projected form, by second variation, summed by tetrahedra", "program": "dft", "known_error": "On 20 ferromagnetic metals in our tests, given their measured structures and orders, it had the measured easy direction for 16 and the anisotropy constant within a factor of two for 10, but another order can reverse its sign. r²SCAN has no unique form for spins that can tilt. On 60 random magnets with small cells, in the DFT code but with smearing, older PAW data and coarser k-meshes, the spin–orbit part in its multicollinear form, which we trust less, differed from the projected form's by a median of 21%, and had the other sign for 6. In the projected form, second variation came within 10% of self-consistent runs for 56 of the 58 of those that had both."}, "notes": ["The anisotropy is for 0 K, and includes the dipolar energy. We haven't tested the orbital moments against measurements.", "An element's sites are numbered as they come in the structure.", "The remaining notes are on the crystal's structure and ground state.", "r²SCAN can give a metal moments that are too large, or that the real one lacks, and can choose the wrong order."], "structure": {"cell": {"a": 4.261, "c": 5.894}, "sites": [["Mg", "1a", 0, 0, 0], ["Mn", "1d", 0.5, 0.5, 0.5], ["Cu", "4i", 0, 0.5, 0.2595], ["Ga", "1b", 0, 0, 0.5], ["Ga", "1c", 0.5, 0.5, 0]], "relaxed_in": "r²SCAN", "starting_structure": "a calculated one from the Open Quantum Materials Database"}, "values": {"anisotropy_constant_MJ_per_m3": -0.018, "anisotropy_energy_meV_per_magnetic_atom": -0.012, "easy_plane_at_right_angles_to": "c", "direction_is_clear_of_the_k_point_error": true, "field_that_turns_it_out_of_the_plane_T": 0.1, "spin_magnetisation_T": 0.44, "orbital_moments_μB": {"spins along c": {"Mn": 0.008, "Cu": 0.002}, "spins along a": {"Mn": 0.008, "Cu": 0.002}}}, "ground_state": {"method": "r²SCAN", "program": "dft", "energy_above_hull_meV_per_atom": 56, "magnetic_order": "ferromagnetic"}, "notes_on_the_results": {"notes": ["Spin–orbit coupling is added to the collinear state by second variation. In r²SCAN the spin moments within atomic spheres are Mn 3.85, Ga2 −0.03 μB.", "The spins lie in the plane at right angles to c. Along c they cost 0.0117 meV per magnetic atom more, so K = −0.0175 MJ/m³, to within about 0.0017 from the k-points and how they are summed.", "In meV per magnetic atom, the energy along a less that along c is made of +0.0129 from spin–orbit coupling in second variation with smearing, +0.0004 from removing the smearing and −0.0250 from the dipolar fields between the atoms (without a sample's shape). Half the change in each element's spin–orbit energy is Mg −0.0004, Mn +0.0073, Cu +0.0046, Ga +0.0012. That splits what two elements cause together equally between them, and would add up to the first part if second order were exact.", "Orbital moments are means over a site's atoms, projected on orthogonalised (Löwdin) atomic orbitals, in second variation, and positive where parallel to the atom's spin.", "As a magnet it has no easy axis, and so no magnetic hardness.", "The dipolar part is summed over the spin density of the run without spin–orbit coupling. It leaves out each atom's field on itself, taking an atom to be all the points that lie nearest to it. With touching spheres as the atoms, it would be −0.0254 meV per magnetic atom, in place of −0.0250.", "In its projected form, r²SCAN sees the spin density only along the direction that is being tested, so a tilt of the spins away from that direction has no exchange field.", "The finest k-mesh has 3,456 points. The directions' energies are summed on it by tetrahedra, which have no smearing but converge more slowly with the k-mesh. The density, the spin and orbital moments and the elements' shares have a Gaussian smearing of 0.1 eV. The PAW data and the cutoff, of 528 eV, are the defaults of the DFT code."]}, "run_times": {"this_property": ["r²SCAN single point (8 atoms, 432 k-points, spin-polarised): 33 s on 4 vCPUs (Intel Xeon).", "NumPy and SciPy, dipolar sum over the spin density: 6 s on 4 vCPUs (Intel Xeon).", "r²SCAN single point with force-theorem magnetic anisotropy, continued from the converged state (8 atoms, 432 k-points, 3,456-point k-mesh for the non-self-consistent bands, spin-polarised): 5.0 min on 4 vCPUs (Intel Xeon).", "Together these used 22 vCPU-minutes."]}}